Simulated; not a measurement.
{"formula": "Co5RhS8", "space_group": "F-43m", "property": "magnetic ground state among collinear orders", "method": {"name": "r²SCAN", "program": "dft", "known_error": "On insulators without a U in our tests, it told rightly whether a magnet has a net moment or is an antiferromagnet in 124 of 135, missed measured ordered moments by 0.4 μB on average, and gave an order to 9 of 22 that really have none. Its competing phases and elements may have used one too. Put on one zero, their energies agreed within 0.13 meV per atom in nine of ten, but about one magnetic run in fifty ended in another state."}, "notes": ["The moments are spins alone, and a site's is that within a sphere whose radius is about 0.4 of its atom's shortest bond.", "A label such as Co1 counts that element's sites, in the structure's order.", "r²SCAN's large moments can open a gap in a chalcogenide or pnictide of Fe, Co or Ni that is really a metal, as FeSe is, though a real gap may also be over twice as wide."], "caution": "Some of these results are doubtful; see the notes after them.", "structure": {"cell": {"a": 9.457}, "sites": [["Co", "4a", 0, 0, 0], ["Co", "16e", 0.625, 0.625, 0.625], ["Rh", "4c", 0.25, 0.25, 0.25], ["S", "16e", 0.3887, 0.3887, 0.3887], ["S", "16e", 0.864, 0.864, 0.864]], "relaxed_in": "r²SCAN", "starting_structure": "a calculated one from the Alexandria database"}, "values": {"magnetic_order": "ferrimagnetic", "kind_of_order_is_decided_in_this_method": true, "net_moment_μB_per_formula_unit": 0.02, "magnetisation_T": 0.001, "site_moments_μB": {"Co1": 1.89, "Co2": -0.22, "Rh": -0.68}, "list_of_orders": [{"order": "the ground state's order (spins opposed in all of the Co1–Rh pairs at 4.09 Å and none of the Co1–Co1 pairs at 6.69 Å)", "energy_meV_per_magnetic_atom": 0}, {"order": "spins opposed in half of the Co1–Rh pairs at 4.09 Å and 2/3 of the Co1–Co1 pairs at 6.69 Å", "energy_meV_per_magnetic_atom": 76}, {"order": "spins opposed in 2/3 of the Co1–Co1 pairs at 6.69 Å (no moment on Rh)", "energy_meV_per_magnetic_atom": 100}]}, "ground_state": {"method": "r²SCAN", "program": "dft", "energy_above_hull_meV_per_atom": 57}, "notes_on_the_results": {"notes": ["By their coarse meshes of k-points, the list's energies can be several meV off.", "Spins are opposed in all of the Co1–Rh pairs at 4.09 Å.", "This is the lowest state found from 20 collinear starts. The list's distances and energies, per magnetic atom, are from rougher runs with fewer k-points, on the structure relaxed from parallel spins. Some spins of a parallel start turned over by themselves, so there is no relaxed parallel state to compare with. The list leaves out the state without moments, which lies at +310. The atoms that count as magnetic here are 1/5 of the Co and all of the Rh."]}}